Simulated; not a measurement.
{"formula": "AgPb(SeO3)2", "space_group": "C2/c", "property": "electric field gradients and quadrupole couplings", "method": {"name": "r²SCAN", "program": "dft", "known_error": "In our tests on 74 crystals, none a known magnet or with a U, 83 quadrupole couplings lay typically 10% from the measured ones, but small ones can be far off, and in four salts with nearly degenerate d orbitals Fe's Mössbauer splittings were mostly 1.6 to 3 times too large."}, "notes": ["The gradients are for atoms at rest. Vzz is the tensor's principal value of largest size. A coupling is the size of eQVzz/h, for the isotope's tabulated quadrupole moment Q (Stone, IAEA, INDC(NDS)-0833, 2021). A site's number counts its element's sites in the structure's order.", "Spin–orbit coupling is left out, which can move the gradients at and beside Pb. In our tests it moved some heavy elements' by next to nothing, and Bi's in Bi₂Se₃ by over half.", "We haven't compared a gradient at Pb with measurement, so the known error doesn't cover it.", "The gradients are those of the magnetic state, whose order, uneven filling of the orbitals or slight distortion can give a site a gradient or an asymmetry that the structure's symmetry forbids. Where it makes a site's atoms differ, the largest is given. An NQR line leaves out the hyperfine field of that order, which would split it.", "The remaining notes are on the crystal's structure and ground state.", "r²SCAN can choose the wrong magnetic order, or give one to a crystal that really has none."], "caution": "Some of these results are doubtful; see the notes after them.", "values": {"sites": {"Ag": {"Vzz_1e21_V_per_m2": 0.84, "asymmetry": 0.91}, "Pb": {"Vzz_1e21_V_per_m2": -2.1, "asymmetry": 0.7}, "Se": {"Vzz_1e21_V_per_m2": -34.4, "asymmetry": 0.15}, "O1": {"Vzz_1e21_V_per_m2": 12.2, "asymmetry": 0.78, "Vzz_axis": "towards a neighbouring Se", "isotope": "17O", "quadrupole_coupling_size_MHz": 7.52, "highest_NQR_line_MHz": 2.06}, "O2": {"Vzz_1e21_V_per_m2": 13.9, "asymmetry": 0.2, "Vzz_axis": "towards a neighbouring Se", "isotope": "17O", "quadrupole_coupling_size_MHz": 8.62, "highest_NQR_line_MHz": 2.57}, "O3": {"Vzz_1e21_V_per_m2": 12.7, "asymmetry": 0.75, "Vzz_axis": "towards a neighbouring Se", "isotope": "17O", "quadrupole_coupling_size_MHz": 7.84, "highest_NQR_line_MHz": 2.16}}}, "structure": {"cell": {"a": 8.48, "b": 11.212, "c": 7.493, "beta": 113.18}, "sites": [["Ag", "4e", 0, 0.0902, 0.25], ["Pb", "4e", 0, 0.7214, 0.25], ["Se", "8f", 0.2077, 0.4213, 0.2956], ["O", "8f", 0.0849, 0.1191, 0.5562], ["O", "8f", 0.1911, 0.3335, 0.1078], ["O", "8f", 0.2364, 0.4377, 0.724]], "relaxed_in": "r²SCAN", "starting_structure": "a calculated one from the Alexandria database"}, "ground_state": {"method": "r²SCAN", "program": "dft", "energy_above_hull_meV_per_atom": 58, "magnetic_order": "antiferromagnetic"}, "notes_on_the_results": {"notes": ["By Löwdin's projections, O1's p orbital along the axis of Vzz holds 1.41 electrons, and the two across it 1.76 each on average; O2's p orbital along the axis of Vzz holds 1.39 electrons, and the two across it 1.78 each on average; O3's p orbital along the axis of Vzz holds 1.41 electrons, and the two across it 1.77 each on average. These counts move charge from anions to cations, so they compare only between sites with like neighbours, and to about 0.03 electron. In our tests such counts followed large changes of a gradient, but not always those of about 10%.", "Where the asymmetry is near 1, Vzz's sign and axis say little.", "The remaining notes are on the crystal's structure and ground state.", "The ground state's band edges weren't searched for again with spin–orbit coupling, so its gap with that may be too wide.", "Without a U, the gap in r²SCAN of a compound with moments on an open d shell can be several times too narrow."]}, "run_times": {"this_property": ["r²SCAN single point with electric field gradients (40 atoms, 72 k-points, spin-polarised): 57 s on 16 vCPUs (Intel Xeon).", "r²SCAN single point (40 atoms, 72 k-points, spin-polarised): 1.8 min on 16 vCPUs (Intel Xeon).", "Together these used 44 vCPU-minutes."]}}